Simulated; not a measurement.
{"material": "amorphous Hf₂Y₂O₇ on AlGaAs₂", "family": "amorphous insulators on silicon, germanium and other cubic channels", "design": {"channel": "AlGaAs2", "host": "Hf", "guest": "Y", "share": 0.5, "nitrogen": 0}, "what": "one cell of amorphous Hf₂Y₂O₇", "formula": "Hf18Y18O63", "method": "Quenched from the melt with the learned potential PET-MAD, which also gave the vibrations, and relaxed with its cell in r²SCAN (our DFT code). The gap with vibrations is from one snapshot, so its difference from the gap at rest is noisy. A gap is at Γ. It passes over one filled level for every 20 anions, and up to as many empty ones that are spread over fewer than ten atoms. The optical permittivity is from r²SCAN in VASP.", "check_against_measurements": {"summary": "This method failed its check, against internal photoemission from one group on 12 channels and photoemission from seven groups on silicon. Between channels, a change in the insulator's conduction edge over the channel's valence edge was 0.68 eV off (root mean square), where 0.5 was allowed and predicting no change gives 0.70. A change of insulator was 0.69 eV off for electrons, against 0.64, and 0.87 for holes, against 0.92. Without silica, both were about twice as far off as predicting no change. Against internal photoemission, the conduction edges of insulators other than silica lay 0.5 eV too low on silicon, on average, and 0.5 eV too high on germanium. Barriers for holes were 0.7 eV too high on average, and Al₂O₃'s and HfO₂'s on silicon 0.9 to 2.3 eV too high. Nine of the alloy channels weren't compared, SiGe among them. The channel's gap, which the barrier for electrons subtracts, is unchecked, as are the density, the permittivity and the bonds.", "properties": {}}, "caveats": ["By our own rule, a cell is partly crystallised if its cations' strongest Bragg peak is over half a perfect crystal's. Glassy ones have 0.15 to 0.4 of it, and some lie between.", "The hybrid's gaps of these glasses can miss those of real films by about 2 eV either way. Silica's is 9.9 eV against a measured 8.9 (Afanas'ev and Stesmans, 2000)."], "quench_ps": 13.8, "partly_crystallised": false, "density_g_cm3": 6.822, "optical_permittivity_zz": 3.797, "gap_ev": {"r2scan": 4.608, "hse06": 5.61, "dielectric_dependent_pbe0": 6.473, "dielectric_dependent_pbe0_with_vibrations": 6.36}, "cations": {"Hf": {"anions_around": 5.833, "median_bond_angstrom": 2.081}, "Y": {"anions_around": 6.667, "median_bond_angstrom": 2.303}}, "largest_force_left_ev_angstrom": 0.04, "structure_from_learned_potential": {"lattice_angstrom": [[11.274, 0.0, 0.0], [0.0, 11.274, 0.0], [0.0, 0.0, 11.274]], "sites_fractional": [["O", 0.9466, 0.5519, 0.0921], ["Y", 0.7272, 0.15, 0.9701], ["O", 0.1866, 0.6866, 0.2566], ["O", 0.3846, 0.1893, 0.2489], ["Y", 0.3738, 0.1456, 0.638], ["Y", 0.9136, 0.2599, 0.3664], ["O", 0.6784, 0.5169, 0.0928], ["Y", 0.6685, 0.4181, 0.4842], ["O", 0.6315, 0.991, 0.9294], ["O", 0.9231, 0.7509, 0.6612], ["Hf", 0.7481, 0.3659, 0.1448], ["O", 0.284, 0.8231, 0.5442], ["O", 0.4186, 0.4544, 0.0878], ["O", 0.4531, 0.8026, 0.9239], ["O", 0.9036, 0.2794, 0.1808], ["Hf", 0.0163, 0.9975, 0.47], ["Hf", 0.5485, 0.8156, 0.2398], ["Hf", 0.7217, 0.169, 0.6393], ["O", 0.6617, 0.9967, 0.6645], ["Hf", 0.2301, 0.2114, 0.8879], ["O", 0.1378, 0.6857, 0.766], ["O", 0.2382, 0.4438, 0.6372], ["Y", 0.7929, 0.8671, 0.9818], ["Hf", 0.1204, 0.3175, 0.5858], ["O", 0.809, 0.1913, 0.7973], ["O", 0.6573, 0.762, 0.0927], ["O", 0.7368, 0.5897, 0.5386], ["O", 0.8777, 0.0719, 0.5997], ["O", 0.8355, 0.3392, 0.9761], ["Y", 0.2195, 0.5195, 0.8382], ["Y", 0.534, 0.6184, 0.0156], ["O", 0.0727, 0.8328, 0.4352], ["Hf", 0.1071, 0.5499, 0.3693], ["O", 0.5296, 0.5285, 0.8406], ["O", 0.7181, 0.7588, 0.3256], ["O", 0.8484, 0.8925, 0.4706], ["O", 0.1839, 0.1787, 0.7129], ["O", 0.7145, 0.3658, 0.688], ["O", 0.0251, 0.4836, 0.8463], ["Y", 0.0264, 0.0576, 0.1224], ["Y", 0.6422, 0.6201, 0.7016], ["Hf", 0.2286, 0.1809, 0.3318], ["Hf", 0.3761, 0.4295, 0.5017], ["O", 0.8383, 0.0311, 0.0786], ["O", 0.3424, 0.1165, 0.9833], ["O", 0.7332, 0.2252, 0.4654], ["Y", 0.4494, 0.2679, 0.0757], ["O", 0.7694, 0.4253, 0.3112], ["Hf", 0.8041, 0.9202, 0.2903], ["Y", 0.3308, 0.923, 0.0249], ["O", 0.7133, 0.7959, 0.7957], ["O", 0.64, 0.9814, 0.274], ["O", 0.8837, 0.9612, 0.8223], ["O", 0.629, 0.2349, 0.1599], ["O", 0.505, 0.3451, 0.4092], ["O", 0.1838, 0.0165, 0.3565], ["O", 0.4471, 0.0505, 0.4799], ["Y", 0.9967, 0.1039, 0.7585], ["Hf", 0.5345, 0.3598, 0.7768], ["O", 0.8079, 0.5542, 0.7979], ["O", 0.2847, 0.2684, 0.4908], ["O", 0.5821, 0.2804, 0.9261], ["Hf", 0.1252, 0.7774, 0.6078], ["O", 0.4042, 0.9144, 0.1939], ["O", 0.1566, 0.4541, 0.2162], ["O", 0.2036, 0.3634, 0.9621], ["O", 0.9533, 0.6154, 0.3177], ["Hf", 0.448, 0.8818, 0.5511], ["Y", 0.0622, 0.7173, 0.1026], ["O", 0.0685, 0.9484, 0.6407], ["O", 0.2256, 0.6144, 0.0215], ["O", 0.548, 0.2176, 0.6559], ["O", 0.0703, 0.1757, 0.4733], ["O", 0.442, 0.6757, 0.182], ["Y", 0.8789, 0.6947, 0.4721], ["O", 0.0749, 0.6247, 0.5287], ["Hf", 0.5511, 0.8926, 0.8067], ["O", 0.5098, 0.479, 0.609], ["Y", 0.2649, 0.8435, 0.3321], ["O", 0.9271, 0.055, 0.3161], ["O", 0.3038, 0.5289, 0.3802], ["O", 0.0733, 0.1403, 0.9406], ["O", 0.1516, 0.9027, 0.0966], ["O", 0.8946, 0.82, 0.1712], ["Y", 0.7987, 0.6351, 0.1909], ["Hf", 0.8598, 0.3812, 0.8053], ["Y", 0.038, 0.3856, 0.0765], ["Hf", 0.9588, 0.6502, 0.8097], ["O", 0.1236, 0.2093, 0.1997], ["Hf", 0.8184, 0.9051, 0.6738], ["O", 0.9806, 0.3046, 0.6927], ["O", 0.4152, 0.975, 0.7172], ["O", 0.5326, 0.7743, 0.6584], ["O", 0.3695, 0.2976, 0.7936], ["O", 0.463, 0.8026, 0.3951], ["Hf", 0.3027, 0.5557, 0.1752], ["O", 0.9482, 0.7523, 0.9441], ["Y", 0.5513, 0.1562, 0.3461], ["O", 0.0415, 0.3965, 0.4427]]}, "structure_after_r2scan": {"lattice_angstrom": [[11.154, 0.059, 0.253], [0.059, 11.526, 0.242], [0.253, 0.242, 11.033]], "sites_fractional": [["O", 0.9563, 0.5745, 0.0469], ["Y", 0.7164, 0.1498, 0.9836], ["O", 0.1885, 0.6865, 0.2548], ["O", 0.3779, 0.1888, 0.2425], ["Y", 0.3807, 0.1415, 0.6398], ["Y", 0.9285, 0.2456, 0.3668], ["O", 0.6983, 0.5321, 0.0545], ["Y", 0.6695, 0.4238, 0.4769], ["O", 0.6261, 0.9928, 0.9378], ["O", 0.9171, 0.7393, 0.6675], ["Hf", 0.7259, 0.3826, 0.1411], ["O", 0.2714, 0.816, 0.5611], ["O", 0.4361, 0.4625, 0.0917], ["O", 0.4613, 0.8024, 0.9243], ["O", 0.8864, 0.338, 0.2056], ["Hf", 0.0174, 0.9894, 0.4685], ["Hf", 0.5479, 0.815, 0.2434], ["Hf", 0.7277, 0.1702, 0.6407], ["O", 0.6733, 0.0006, 0.6701], ["Hf", 0.2258, 0.2148, 0.8916], ["O", 0.1308, 0.6556, 0.771], ["O", 0.2359, 0.4365, 0.6283], ["Y", 0.7998, 0.8725, 0.9863], ["Hf", 0.1264, 0.3116, 0.584], ["O", 0.8061, 0.1903, 0.8022], ["O", 0.6606, 0.7647, 0.0947], ["O", 0.7435, 0.586, 0.5367], ["O", 0.8841, 0.0778, 0.5951], ["O", 0.8296, 0.3283, 0.9847], ["Y", 0.2385, 0.5045, 0.8396], ["Y", 0.5381, 0.6295, 0.0079], ["O", 0.0702, 0.8264, 0.4378], ["Hf", 0.1033, 0.542, 0.3643], ["O", 0.5254, 0.5312, 0.8325], ["O", 0.7207, 0.7652, 0.3257], ["O", 0.847, 0.8945, 0.4738], ["O", 0.1891, 0.1748, 0.7156], ["O", 0.7157, 0.3671, 0.6895], ["O", 0.0352, 0.4503, 0.8624], ["Y", 0.0315, 0.0491, 0.1256], ["Y", 0.6579, 0.6267, 0.7039], ["Hf", 0.2215, 0.1711, 0.3344], ["Hf", 0.3779, 0.4213, 0.4927], ["O", 0.8329, 0.0318, 0.0985], ["O", 0.3392, 0.119, 0.9786], ["O", 0.7463, 0.2393, 0.4637], ["Y", 0.4328, 0.2799, 0.0669], ["O", 0.7147, 0.4789, 0.2889], ["Hf", 0.8011, 0.9266, 0.2867], ["Y", 0.3435, 0.928, 0.0195], ["O", 0.7195, 0.7967, 0.8056], ["O", 0.6327, 0.9814, 0.2761], ["O", 0.8779, 0.9721, 0.8299], ["O", 0.6195, 0.2399, 0.1578], ["O", 0.5098, 0.3353, 0.405], ["O", 0.1782, 0.0074, 0.3404], ["O", 0.4363, 0.0425, 0.4806], ["Y", 0.997, 0.1035, 0.759], ["Hf", 0.5349, 0.367, 0.7688], ["O", 0.8166, 0.5438, 0.8033], ["O", 0.2894, 0.2613, 0.4859], ["O", 0.5763, 0.2816, 0.922], ["Hf", 0.1055, 0.7577, 0.6189], ["O", 0.4039, 0.9125, 0.1953], ["O", 0.1523, 0.4627, 0.2044], ["O", 0.2239, 0.3539, 0.9868], ["O", 0.9525, 0.6101, 0.3047], ["Hf", 0.4353, 0.8758, 0.5605], ["Y", 0.07, 0.7296, 0.0985], ["O", 0.0445, 0.9316, 0.6472], ["O", 0.2385, 0.6145, 0.0104], ["O", 0.55, 0.219, 0.6564], ["O", 0.0833, 0.1619, 0.4796], ["O", 0.4442, 0.6789, 0.1833], ["Y", 0.8799, 0.6993, 0.4658], ["O", 0.07, 0.6183, 0.5223], ["Hf", 0.5643, 0.8986, 0.8055], ["O", 0.5072, 0.4755, 0.5979], ["Y", 0.2629, 0.8329, 0.3392], ["O", 0.927, 0.055, 0.3175], ["O", 0.3021, 0.5184, 0.3691], ["O", 0.0641, 0.1502, 0.9471], ["O", 0.158, 0.9055, 0.0838], ["O", 0.9045, 0.8268, 0.1729], ["Y", 0.794, 0.6366, 0.1872], ["Hf", 0.8592, 0.3714, 0.808], ["Y", 0.0343, 0.3915, 0.073], ["Hf", 0.9627, 0.6227, 0.8567], ["O", 0.1006, 0.2108, 0.2152], ["Hf", 0.8346, 0.9028, 0.6795], ["O", 0.9803, 0.2977, 0.6911], ["O", 0.4146, 0.9718, 0.7246], ["O", 0.5467, 0.7819, 0.6567], ["O", 0.3621, 0.3158, 0.7943], ["O", 0.456, 0.7971, 0.403], ["Hf", 0.3074, 0.5594, 0.1705], ["O", 0.9614, 0.7727, 0.9344], ["Y", 0.5434, 0.1555, 0.3382], ["O", 0.045, 0.3851, 0.4393]]}, "run_times": ["r²SCAN and HSE06 on the channel's crystal in our DFT code (8 atoms): 41 s on 16 vCPUs (AMD EPYC).", "melt, quench and vibrations of the glass with PET-MAD, 6 runs (99 atoms): 831 to 927 s each on 4 vCPUs (Intel Xeon).", "r²SCAN relaxation of the glass in our DFT code, 6 runs (99 atoms): 112 to 301 s each on 16 vCPUs (AMD EPYC, Intel Xeon).", "levels of the glass in our DFT code, once with HSE06 and twice with dielectric-dependent PBE0, 6 runs (99 atoms): 342 to 863 s each on 16 vCPUs (AMD EPYC, Intel Xeon).", "melt and quench of the insulator on the channel with PET-MAD, 10 runs (221 atoms): 509 to 1,743 s each on 16 vCPUs (AMD EPYC, Intel Xeon).", "r²SCAN relaxation of the stack in our DFT code, 10 runs (221 atoms): 185 to 621 s each on 16 vCPUs (AMD EPYC, Intel Xeon)."]}